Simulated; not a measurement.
{"formula": "Sc4NiCu2Al", "space_group": "R-3m", "property": "optical response and colour of a metal", "method": {"name": "r²SCAN", "program": "dft", "known_error": "In our tests on 21 metals, its reflectance near 633 nm missed the measured one by 4 percentage points in the median, but by 19 to 28 in copper, TiN and AuAl₂, and in an earlier test by 38 in VN."}, "notes": ["The spectrum is that of independent particles, without local fields or spin–orbit coupling. The free electrons' damping isn't calculated, but taken as 0.1 eV. The transitions between bands are smeared by 0.1 eV, and their lifetimes, which would smooth peaks and dips, are left out.", "A reflectance is a flat surface's at normal incidence, and the colour is that of its mirror reflection in daylight. They and ε are means over polarisations. The film is free-standing and has that mean ε, and the sunlight is AM1.5G. The sphere is far smaller than the wavelength, and a value for a range is a mean over photon energy.", "r²SCAN puts the filled d bands of Cu too high, so any transitions from them begin too low, in a true metal by some tenths of an eV.", "The lowest plasmon is taken as the first energy at which ε₁ rises through zero with an ε₂ under 2, or under 5 if that zero is sharp. The strongest peak of energy loss can lie far higher. Over 8 eV ε₁ often grazes zero, so the plasmon can be many eV wide, and another zero could have counted. Its energy hasn't been tested against measurement."], "values": {"unscreened_plasma_energy_of_free_electrons_eV": 4.28, "least_unscreened_plasma_energy_over_polarisations_eV": 3.85, "polarisation_of_plasmon_and_onset": "across c", "lowest_plasmon_eV": 13.53, "interband_onset_eV": null, "reflectance_percent": {"450 nm": 43, "550 nm": 43, "633 nm": 43, "650 nm": 44}, "permittivity_at_633_nm": {"ε1": 0.79, "ε2": 12}, "interband_ε2": {"0.5 eV": 56, "0.75 eV": 33, "1 eV": 21, "1.25 eV": 13, "1.5 eV": 11, "2 eV": 11, "3 eV": 11, "5 eV": 8.6}, "colour_CIELAB": {"L*": 72, "a*": -1, "b*": 0, "C*": 1}, "sunlight_absorbed_by_an_opaque_piece_percent": 44, "daylight_through_a_10_nm_film_percent": 35, "width_of_hyperbolic_range_eV": 0.0, "absorption_of_a_small_sphere_in_water_um2_per_um3": {"400 to 700 nm": 19, "700 to 1350 nm": 9.3}, "mean_interband_ε2_from_800_to_2500_nm": 25}, "structure": {"cell": {"a": 4.608, "c": 22.49}, "sites": [["Sc", "6c", 0, 0, 0.1172], ["Sc", "6c", 0, 0, 0.3692], ["Ni", "3a", 0, 0, 0], ["Cu", "6c", 0, 0, 0.2413], ["Al", "3b", 0, 0, 0.5]], "relaxed_in": "r²SCAN", "starting_structure": "a calculated one from the Alexandria database"}, "ground_state": {"method": "r²SCAN", "program": "dft", "energy_above_hull_meV_per_atom": 22, "magnetic_order": "none"}, "notes_on_the_results": {"notes": ["The free electrons' plasma energy is 4.28 eV (4.5 across c and 3.8 along c). The plasmon is given for light polarised across c, where the crystal conducts best. That polarisation's ε₁ first rises through zero at 1.68 eV, but with an ε₂ of 11 that is too damped to count as a plasmon. The lowest zero that is sharp, or has little loss, is the plasmon at 13.53 eV.", "For light polarised across c, the ε₂ of the transitions between bands is already over 1 at 0.3 eV, the lowest energy that is looked at, so no onset is given. A clear window, in which it stays under 1 just above the plasmon, is looked for only where the plasmon lies under 5 eV.", "At 633 nm, depending on the polarisation, it reflects 43% across c and 45% along c, a contrast of 2 points.", "The absorption of a small sphere of it in water has no strong, clear peak between 0.5 and 5 eV, but rises to 56 μm² per μm³ by 5 eV. The sphere's plasmon needs ε₁ near −3.5 and a small ε₂.", "From 4.12 eV to 4.83 eV, ε₁ is negative for one polarisation and positive for another, and that is the widest of several such stretches. But to count as hyperbolic it has to be larger in size than ε₂ in both, and no such range is 0.05 eV wide. Within that stretch it comes nearest at 4.47 eV, where ε is 0.72 + 9.0i across c and −0.82 + 9.2i along c."]}, "run_times": {"this_property": ["r²SCAN single point with independent-particle optics (8 atoms, 500 k-points, 120 bands, k·p interpolation between the k-points): 79 s on 4 vCPUs (AMD EPYC)."]}}